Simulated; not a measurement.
{"formula": "C14H20MnN2O10", "space_group": "P-1", "property": "refractive index and optical absorption", "method": {"name": "r²SCAN+rVV10 by independent particles, moved to HSE06's gap, without excitons, local fields, phonons or spin–orbit coupling", "program": "dft", "known_error": "We have no test on magnets, and in our tests on 54 other crystals with direct gaps over 1.2 eV, it missed the refractive index measured below the gap by 3% on average."}, "notes": ["In a magnet one shift for all transitions is crude, and those within an ion's own shell, which colour many such crystals, are missing.", "The onsets share the error of HSE06's gap. In our tests on eight chalcogenides of divalent manganese, HSE06 missed the measured gap by 0.3 eV on average, and was about 1 eV too narrow in the one oxide.", "Coordinates of k are in the reciprocal axes of the conventional cell.", "The remaining notes are on the crystal's structure and ground state.", "Without a U, the gap in r²SCAN+rVV10 of a compound with moments on an open d shell can be several times too narrow.", "r²SCAN+rVV10 can choose the wrong magnetic order, or give one to a crystal that really has none."], "caution": "Some of these results are doubtful; see the notes after them.", "structure": {"cell": {"a": 5.345, "b": 8.487, "c": 9.933, "alpha": 105.63, "beta": 99.94, "gamma": 103.32}, "sites": [["N", "2i", 0.1396, 0.2749, 0.6188], ["H", "2i", 0.193, 0.2557, 0.8261], ["H", "2i", 0.1869, 0.3509, 0.1266], ["H", "2i", 0.225, 0.8344, 0.3533], ["H", "2i", 0.2637, 0.7905, 0.0615], ["H", "2i", 0.3254, 0.2517, 0.3108], ["H", "2i", 0.4214, 0.3116, 0.0548], ["H", "2i", 0.4338, 0.9657, 0.6188], ["H", "2i", 0.4607, 0.3986, 0.7989], ["H", "2i", 0.4804, 0.9684, 0.1388], ["H", "2i", 0.4986, 0.3765, 0.5784], ["Mn", "1a", 0, 0, 0], ["C", "2i", 0.0736, 0.8694, 0.6804], ["C", "2i", 0.1179, 0.8197, 0.4344], ["C", "2i", 0.1301, 0.4973, 0.84], ["C", "2i", 0.1968, 0.2307, 0.3811], ["C", "2i", 0.2273, 0.891, 0.5793], ["C", "2i", 0.2451, 0.3531, 0.7745], ["C", "2i", 0.294, 0.3004, 0.5273], ["O", "2i", 0.09, 0.5016, 0.226], ["O", "2i", 0.1752, 0.9379, 0.8167], ["O", "2i", 0.2533, 0.2575, 0.0741], ["O", "2i", 0.2712, 0.6009, 0.9606], ["O", "2i", 0.2898, 0.9099, 0.1217]], "relaxed_in": "r²SCAN+rVV10", "starting_structure": "a measured one from the Crystallography Open Database"}, "values": {"refractive_index_at_long_wavelengths": 1.68, "electronic_permittivity": 2.81, "refractive_index_at_589_nm": 1.7, "refractive_index_at_589_nm_by_polarisation": {"at 10° from b": 1.52, "at 24° from a": 1.68, "at 35° from c": 1.89}, "birefringence_at_long_wavelengths": 0.338, "birefringence_at_589_nm": 0.374, "abbe_number": 33, "onset_of_direct_absorption_at_1_per_μm_eV": 4.02, "onset_above_band_gap_eV": 0.27, "onset_of_direct_absorption_at_10_per_μm_eV": 5.25, "direct_absorption_at_589_nm_per_μm": 0, "efficiency_of_an_ideal_solar_cell_0.5_μm_thick_by_direct_absorption_percent": 0.0}, "ground_state": {"method": "r²SCAN+rVV10", "program": "dft", "energy_above_hull_meV_per_atom": 147, "magnetic_order": "ferromagnetic", "kind_of_order_is_decided_in_this_method": false}, "notes_on_the_results": {"notes": ["Every transition is moved up by 1.73 eV, which makes the least direct gap 3.91 eV, as in HSE06. The band gap in HSE06 is 3.74 eV, and without a phonon or the flip of a spin nothing is absorbed between the two.", "The transition across r²SCAN+rVV10's least direct gap, at the zone-boundary point k = (−0.5, 0.5, 0.5), is weak: its Kane energy 2|p|²/m is 0.01 eV, as a mean over polarisations. The first transition at that point whose mean Kane energy is 1 eV or more lies 1.79 eV higher.", "Some polarisation reaches 1 per μm at 3.96 eV, but from 4.49 to 5.11 eV none does, and only at 5.67 eV do they all. The first polarisation lies at 24° from c and the last at 20° from b, 90° apart. In between, the strongest absorption falls back to 0.00 per μm, at 5.04 eV.", "Up to 11 eV, the mean ε₂, smoothed by 0.1 eV, has 5 peaks, of which the lowest in energy and the most prominent are 0.19 at 4.2 eV, 3.6 at 5.9 eV, 2.8 at 7.6 eV and 1.7 at 8.5 eV.", "A weaker band lies below the main absorption, and the onset at 1 per μm may be either's.", "The remaining notes are on the crystal's structure and ground state.", "Its volume ends 7% smaller and its cell's b ends 6% shorter than in the measured structure from which it began. The calculation leaves out thermal and zero-point expansion.", "The magnetic order is undecided, since the lowest states are too close to rank with confidence.", "The gap depends on the order: in r²SCAN+rVV10 and on the same k-points, another state, with opposed spins and no net moment, has a gap that is 0.11 eV wider."]}, "run_times": {"this_property": ["HSE06 single point with band energies (47 atoms, 24 k-points, bands at 5 k-points, spin-polarised): 64 s on 16 vCPUs (AMD EPYC).", "r²SCAN+rVV10 single point with independent-particle optics (47 atoms, 128 k-points, 194 bands, k·p interpolation between the k-points, spin-polarised): 2.9 min on 16 vCPUs (AMD EPYC).", "r²SCAN+rVV10 single point with independent-particle optics (47 atoms, 128 k-points, 1 k-point for the optics, 65 empty bands, spin-polarised): 99 s on 16 vCPUs (AMD EPYC).", "Together these used 89 vCPU-minutes."]}}